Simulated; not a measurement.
{"formula": "HfZrTiNi2Pd2As4", "space_group": "Pm", "property": "relaxed structure and formation energy", "method": {"name": "r²SCAN", "program": "dft", "known_error": "On compounds other than oxides and halides in our tests, it missed measured formation enthalpies by 0.06 eV per atom and volumes by 1.6% on average. Its competing phases and elements may have used any of our builds. Put on one zero, their energies agreed within 0.13 meV per atom in nine of ten, but about one magnetic run in fifty ended in another state."}, "notes": ["A learned potential took the relaxation's first steps, and DFT finished it. No distortion of lower symmetry was looked for, except any that an order of spins or orbitals brings, so the crystal may be unstable against one.", "The values with spin–orbit coupling rest on a further run, with no atom moved. All the others leave it out.", "The hull is built from a list of measured and predicted phases of these elements, in the same method. Most of those were relaxed by a learned potential and then loosely by DFT, which in a few left the potential's cell as it was.", "In our tests the cohesive energies of 22 transition metals missed by 0.4 eV per atom on average, and a compound carries its elements' errors in proportion.", "The states at the Fermi level are averaged over about 0.1 eV.", "A label such as Ni1 counts that element's sites, in the structure's order.", "The formation energy is relative to hcp Hf, ω-Zr (lower in r²SCAN than its usual form), ω-Ti (lower in r²SCAN than its usual form), ferromagnetic fcc Ni, fcc Pd (ferromagnetic in r²SCAN, unlike the real metal; the moments lower that metal by about 10 meV per Pd atom) and black As (not its usual form).", "Our list of phases has no other structure of this formula, so none was compared."], "values": {"formation_energy_eV_per_atom": -0.821, "energy_above_hull_meV_per_atom": 21, "cohesive_energy_eV_per_atom": 4.98, "band_gap_eV": 0.0, "states_at_fermi_level_per_eV_per_atom": 0.1, "unenhanced_sommerfeld_coefficient_mJ_per_K2_per_mol_of_atoms": 0.24, "density_g_per_cm3": 8.62, "volume_Å3_per_atom": 16.58, "magnetic_order": "none", "formation_energy_with_spin_orbit_eV_per_atom": -0.82, "band_gap_with_spin_orbit_eV": 0.0, "states_at_fermi_level_with_spin_orbit_per_eV_per_atom": 0.1, "dimensions_of_bonding": 3, "is_polar": true, "nearest_neighbours_Å": {"Ni–As": 2.37, "Ti–As": 2.49, "Pd–As": 2.5, "Hf–As": 2.72, "Zr–As": 2.74}, "neighbours": {"Hf": "5 As (1 at 2.72, 2 at 2.73 and 2 at 2.76 Å), 2 Pd at 2.84 and 3.16 Å, 4 Ni (2 at 2.88 and 2 at 2.95 Å), 2 Ti at 3.28 and 3.37 Å and 2 Zr at 3.45 Å [1 more As at 3.66 Å]", "Zr": "5 As (2 at 2.74 and 3 at 2.88 Å), 2 Ni at 2.83 and 3.08 Å, 4 Pd (2 at 2.90 and 2 at 2.91 Å) and 2 Hf at 3.45 Å", "Ti": "5 As (1 at 2.49, 2 at 2.59 and 2 at 2.65 Å), 4 Ni (2 at 2.87 and 2 at 3.03 Å), 2 Pd at 2.98 and 3.21 Å and 2 Hf at 3.28 and 3.37 Å [1 more As at 3.56 Å]", "Ni1": "4 As (1 at 2.38, 2 at 2.42 and 1 at 2.62 Å), 2 Pd at 2.71 Å, 1 Zr at 2.83 Å, 2 Hf at 2.88 Å and 2 Ti at 3.03 Å [NiAs₄ tetrahedron, uneven bonds, angles 99 to 118°]", "Ni2": "4 As (2 at 2.37, 1 at 2.40 and 1 at 2.53 Å), 2 Ti at 2.87 Å, 2 Pd at 2.90 Å, 2 Hf at 2.95 Å and 1 Zr at 3.08 Å [NiAs₄ tetrahedron, angles 91 to 119°]", "Pd1": "4 As (1 at 2.50, 1 at 2.51 and 2 at 2.55 Å), 2 Ni at 2.90 Å, 2 Zr at 2.91 Å, 1 Ti at 2.98 Å and 1 Hf at 3.16 Å", "Pd2": "4 As (3 at 2.53 and 1 at 2.63 Å), 2 Ni at 2.71 Å, 1 Hf at 2.84 Å, 2 Zr at 2.90 Å and 1 Ti at 3.21 Å [PdAs₄ tetrahedron, angles 97 to 116°]", "As1": "2 Ni at 2.42 Å, 1 Ti at 2.49 Å, 2 Pd at 2.51 and 2.63 Å and 2 Zr at 2.88 Å", "As2": "2 Ni at 2.37 Å, 2 Pd at 2.50 and 2.53 Å, 1 Hf at 2.72 Å and 2 Zr at 2.74 Å", "As3": "2 Ni at 2.38 and 2.53 Å, 2 Pd at 2.55 Å, 2 Ti at 2.65 Å, 2 Hf at 2.73 Å and 1 Zr at 2.88 Å", "As4": "2 Ni at 2.40 and 2.62 Å, 2 Pd at 2.53 Å, 2 Ti at 2.59 Å and 2 Hf at 2.76 Å"}, "shortest_distances_of_other_pairs_Å": {"Hf–Hf": 3.8, "Zr–Zr": 3.8, "Ti–Ti": 3.8, "Ni–Ni": 3.8, "Pd–Pd": 3.8}, "lowest_mixture_of_other_formulas": [{"formula": "Ti3Ni4As4", "space_group": "Pm", "share_of_atoms": 0.333, "formation_energy_eV_per_atom": -0.76, "structure_is_from": "OQMD"}, {"formula": "Hf3Pd4As4", "space_group": "Pm", "share_of_atoms": 0.323, "formation_energy_eV_per_atom": -0.847, "structure_is_from": "OQMD"}, {"formula": "Zr2Ni3As3", "space_group": "Pnma", "share_of_atoms": 0.162, "formation_energy_eV_per_atom": -0.861, "structure_is_from": "OQMD"}, {"formula": "Zr3Pd4As4", "space_group": "Pm", "share_of_atoms": 0.153, "formation_energy_eV_per_atom": -0.934, "structure_is_from": "OQMD"}, {"formula": "ZrAs", "space_group": "P6_3/mmc", "share_of_atoms": 0.017, "formation_energy_eV_per_atom": -1.332, "structure_is_from": "the Materials Project"}, {"formula": "HfPd3", "space_group": "P6_3/mmc", "share_of_atoms": 0.011, "formation_energy_eV_per_atom": -0.881, "structure_is_from": "the Materials Project"}], "energy_above_that_mixture_meV_per_atom": 21}, "structure": {"cell": {"a": 6.413, "b": 3.801, "c": 7.486, "beta": 91.33}, "sites": [["Hf", "1a", 0, 0, 0], ["Zr", "1b", 0.0735, 0.5, 0.3805], ["Ti", "1a", 0.5042, 0, 0.8843], ["Ni", "1b", 0.1666, 0.5, 0.7526], ["Ni", "1b", 0.6865, 0.5, 0.1293], ["Pd", "1a", 0.3888, 0, 0.2675], ["Pd", "1a", 0.8994, 0, 0.6287], ["As", "1a", 0.3064, 0, 0.5939], ["As", "1a", 0.777, 0, 0.3044], ["As", "1b", 0.2997, 0.5, 0.0526], ["As", "1b", 0.7663, 0.5, 0.8176]], "relaxed_in": "r²SCAN", "before_relaxation": {"source": "a calculated one from the Open Quantum Materials Database", "space_group": "Pm", "cell": {"a": 6.424, "b": 3.824, "c": 7.531, "beta": 90.9}, "sites": [["Hf", "1a", 0, 0, 0], ["Zr", "1b", 0.0751, 0.5, 0.3767], ["Ti", "1a", 0.5051, 0, 0.8795], ["Ni", "1b", 0.1746, 0.5, 0.7488], ["Ni", "1b", 0.6878, 0.5, 0.1295], ["Pd", "1a", 0.3922, 0, 0.2599], ["Pd", "1a", 0.903, 0, 0.6293], ["As", "1a", 0.3135, 0, 0.5869], ["As", "1a", 0.7778, 0, 0.3074], ["As", "1b", 0.3004, 0.5, 0.0489], ["As", "1b", 0.7678, 0.5, 0.8159]]}}, "notes_on_the_results": {"notes": ["Through its 5 As, Hf shares edges with 2 Hf, 2 Zr, 2 Ti, 4 Ni and 2 Pd, and corners with 4 Ti, 2 Ni and 6 Pd. Through its 5 As, Zr shares edges with 2 Hf, 2 Zr, 2 Ni and 4 Pd, and corners with 4 Ti, 6 Ni and 2 Pd. Through its 5 As, Ti shares edges with 2 Hf, 2 Ti, 4 Ni and 2 Pd, and corners with 4 Hf, 4 Zr, 2 Ni and 6 Pd. Through its 4 As, Ni1 shares edges with 2 Hf, 1 Zr, 2 Ti and 2 Pd, and corners with 3 Zr, 2 Ti, 4 Ni (Ni–As–Ni 103 to 123°) and 4 Pd. Through its 4 As, Ni2 shares edges with 2 Hf, 1 Zr, 2 Ti and 2 Pd, and corners with 2 Hf, 3 Zr, 4 Ni (Ni–As–Ni 106 to 123°) and 4 Pd. Through its 4 As, Pd1 shares edges with 1 Hf, 2 Zr, 1 Ti and 2 Ni, and corners with 3 Hf, 2 Zr, 3 Ti, 4 Ni and 4 Pd (Pd–As–Pd 97 to 113°). Through its 4 As, Pd2 shares edges with 1 Hf, 2 Zr, 1 Ti and 2 Ni, and corners with 3 Hf, 3 Ti, 4 Ni and 4 Pd (Pd–As–Pd 97 to 113°).", "No lower state came from starting with parallel or opposed spins.", "It has no gap, as the valence and conduction bands overlap, by at least 0.29 eV.", "With spin–orbit coupling it has no gap, as the valence and conduction bands overlap by at least 0.27 eV. Without it there is none, as they overlap by at least 0.29 eV. The two overlaps come from different k-points, so a change in them needn't all be the coupling's."]}, "run_times": {"relaxation_and_ground_state": ["The learned potential PET-OMat, first guess at the structure, which DFT may not use (11 atoms): 14 s on 4 vCPUs (AMD EPYC).", "r²SCAN single point, 4 runs (11 atoms): from 36 s (180 k-points, light settings) to 64 s (54 k-points, spin-polarised) on 4 vCPUs (Intel Xeon), summing to 3.3 min.", "r²SCAN single point, 8 runs: from 19 s (11 atoms, 192 k-points, spin-polarised, light settings) to 77 s (22 atoms, 96 k-points, spin-polarised, light settings) on 16 vCPUs (Intel Xeon), summing to 6.0 min.", "r²SCAN relaxation (11 atoms, 210 k-points, 5 steps): 43 s on 16 vCPUs (Intel Xeon).", "r²SCAN single point with band energies, 2 runs (11 atoms, 240 k-points): 67 s (bands at 334 k-points) and 2.1 min (bands at 1,146 k-points) on 16 vCPUs (Intel Xeon).", "r²SCAN single point with band energies (11 atoms, 240 k-points, bands at 15 k-points): 60 s on 4 vCPUs (Intel Xeon).", "r²SCAN single point with density of states (11 atoms, 96 k-points, 768-point k-mesh for the density of states): 35 s on 16 vCPUs (Intel Xeon).", "r²SCAN+SOC single point with density of states (11 atoms, 96 k-points, 768-point k-mesh for the density of states): 2.4 min on 16 vCPUs (Intel Xeon).", "r²SCAN+SOC single point with band energies (11 atoms, 96 k-points, bands at 13 k-points): 29 s on 16 vCPUs (Intel Xeon).", "Together these used 3.9 vCPU-hours."]}}